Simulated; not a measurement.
{"step": "Ta(HCl)(NH)Cl3* → Ta(NH)Cl3* + HCl*", "face": "ε-TaN(10-11)", "about": "Part of a network of reactions for the thermal atomic layer deposition of TaN on itself. The slab was cut from the crystal at rev-vdW-DF2's lattice (a = 5.210, c = 2.913 Å), and is 9.2 Å thick, with its lowest 58% of atoms held and N outermost. In rev-vdW-DF2 it had the lowest surface energy of 12 endings with the film's own formula, of 4 low-index faces that aren't polar, each in its smallest cell. In rev-vdW-DF2's tests of this slab with Cl, CO and an adatom, a finer k-mesh than the energies' moved an energy of adsorption by up to 0.02 eV (0.7%), a wider cell (where the site was the same) by 0.006 eV (0.3%), and more held layers by 0.03 eV (1.1%), where the percentages are of those energies' mean size. Vibrations are taken on a rigid slab, so by the reduced mass the stretch of a bond to one of its N, other than H's, can be a quarter or more too low. The film is taken to be this form of the crystal, though it may grow in another, or be amorphous.", "method": "Plane-wave PAW DFT in our DFT code. rev-vdW-DF2 made the structures and vibrations, from starts that learned potentials proposed, and r²SCAN+rVV10, optB88-vdW and RPBE are single points on those structures. optB88-vdW is close kin to rev-vdW-DF2, so their agreement shows little, and RPBE has no dispersion, so it binds large fragments too weakly. A star marks what is adsorbed. Each fragment is alone in its cell on a clean face, where a film that grows is crowded and rough. Energies are electronic, with no zero-point energy unless they say so. The slab is Ta48N48, with its lowest 56 atoms held, in a cell of 1.12 nm² by 27.5 Å, with a dipole correction. Its k-mesh is 2×2 shifted for structures and 3×3 shifted for energies, which are extrapolated from a Gaussian smearing of 0.2 eV. Each energy had a search for lower electronic states. rev-vdW-DF2's also tested for a magnet, and the other methods have spin only where it found one. Wavenumbers are with the slab held still, so by the reduced mass the stretch of a bond to one of its atoms is too low, by up to about half where that atom is much the lighter. Reactants and products are each at their lowest found, and apart, from runs that aren't among those timed here. Atoms count as bonded within 1.22 times the sum of their covalent radii plus 0.1 Å, and hollows of different stacking aren't told apart.", "search": "The learned potential PET-MAD began 18 scans and 40 guesses with the bonds half made, and refined the lowest, which it also tried at 24 other places. Another learned potential climbed from 32 copies of the lowest tops. DFT tried 1 of the lowest paths, and a lower one may exist. Moves between sites and conformers are taken to be faster than the step. One calculator jumped between all these structures, which is the likely cause of any warning on its trajectory's energy.", "known_errors": ["Against 15 barriers of small molecules on Ru, Rh, Ir and NiAl, derived from measurements (three are those of functionals that match molecular beams, one of them RPBE), the mean absolute error was 0.41 eV (46% of the mean size) in rev-vdW-DF2, 0.50 (55%) in r²SCAN+rVV10, 0.35 (39%) in optB88-vdW and 0.16 (18%) in RPBE. On average rev-vdW-DF2 put the 7 from the gas 0.56 eV (77%) too low, the 5 splittings on the surface 0.29 eV (31%) too low and the 3 recombinations 0.28 eV (22%) too high. In rev-vdW-DF2, 29 differences between them of over 0.2 eV (0.87 on average) were 58% off, and 86% had the right sign. So rev-vdW-DF2 missed our pass mark (0.2 eV and 25%, with differences under 50% off and 85% right in sign). RPBE met it. Trends between faces are barely tested. No measured case had a halogen, a precursor or a large ligand, or was on Mo or a silicide.", "In all 26 whole reactions that were checked against tabulated enthalpies (of metal halides, carbonyls and RuO₄), all four methods put the way from the gaseous precursor to the film too far uphill, by a mean 1.6 to 1.9 eV a molecule (47% to 57% of the mean size). Their spread doesn't show this error, and how it's shared among the steps is unknown.", "A random 162 steps were searched again on PET-MAD alone, about three times as hard and from another seed. In rev-vdW-DF2 its top was over 0.1 eV lower (about 14% of a typical barrier) in 24, and that much higher in 11. Only 10 of the lower ones were converged saddles that lead to the products, and those were at most 0.5 eV lower.", "As a test of the program alone, VASP made r²SCAN+rVV10 single points on the same structures for 1099 steps of smaller fragments without spin. Its barriers differed from our DFT code's by a mean 0.004 eV (0.6% of their mean size), and by at most 0.03."], "outcome": "The top is a saddle that was converged on DFT's forces, with a negative curvature along its mode. DFT relaxations from its two sides gave the structures before and after it. Those could stop at 0.05 eV/Å, so either may be a shelf and no true minimum.", "top_above_the_reactants_eV": {"rev-vdW-DF2": 0.06, "r²SCAN+rVV10": 0.07, "optB88-vdW": 0.05, "RPBE": -0.09, "range": "0.16 eV, of values near zero (0.02 eV without RPBE)"}, "rates": {"about": "By transition-state theory, at kT/h over the highest in free energy of the top and the two sides, with no tunnelling, diffusion or count of equivalent paths. Where two fragments meet, a constant is per site, and is to be multiplied by both coverages. The adsorbate's atoms vibrate harmonically on a rigid slab, with imaginary modes and those under 50 cm⁻¹ raised to that, which understates the entropy of what is loosely bound.", "°C": [200, 300, 400], "forward": {"rev-vdW-DF2_zero_point_change_to_the_top_eV": -0.02, "rev-vdW-DF2_prefactor_over_the_top_at_300_°C_per_s": "7.9e+12", "log10_rate_constant_per_s": {"rev-vdW-DF2": [12.5, 12.6, 12.6], "r²SCAN+rVV10": [12.3, 12.4, 12.5], "optB88-vdW": [12.5, 12.6, 12.7], "RPBE": [13.0, 13.1, 13.1], "range": [0.7, 0.7, 0.6], "range_without_RPBE": [0.2, 0.2, 0.2]}}}, "in_rev-vdW-DF2": {"apart": {"Ta(HCl)(NH)Cl3*": "Ta to 1 N and 2 Ta; Cl to 1 Ta (×2); N to 2 Ta", "Ta(NH)Cl3*": "Ta to 1 N and 4 Ta; Cl to 1 Ta; N to 2 Ta"}, "along_the_path": {"before": {"eV_against_the_top_on_the_structures_mesh": -0.06, "parting_Ta1–Cl2_Å": 2.8, "bonded": "Ta to 1 N and 2 Ta; Cl to 1 Ta (×2); N to 2 Ta"}, "top": {"eV_against_the_top_on_the_structures_mesh": 0.0, "parting_Ta1–Cl2_Å": 3.33, "bonded": "Ta to 1 N and 2 Ta; Cl to 1 Ta (×2); N to 2 Ta"}, "after": {"eV_against_the_top_on_the_structures_mesh": -0.59, "parting_Ta1–Cl2_Å": 4.27, "bonded": "Ta to 1 N and 2 Ta; Cl to 1 Ta (×3); N to 2 Ta"}}, "at_the_top": {"bonds_to_the_slab_Å": {"Ta1–N(s)": [2.03], "Ta1–Ta(s)": [2.81, 2.95], "Cl5–Ta(s)": [2.54], "Cl6–Ta(s)": [2.58], "N7–Ta(s)": [2.15, 2.27]}, "own_bonds_Å": {"Cl2–H3": 1.29, "Ta1–Cl4": 2.35, "Ta1–Cl5": 2.52, "Ta1–Cl6": 2.48, "Ta1–N7": 2.03, "N7–H8": 1.04}, "bader_charge_e": -0.93, "bader_charges_e": {"Ta1": 1.96, "Cl2": -0.27, "H3": 0.29, "Cl4": -0.58, "Cl5": -0.63, "Cl6": -0.62, "N7": -1.43, "H8": 0.36}, "work_function_eV": {"clean": 4.28, "with_it": 4.39}, "d_band_centre_of_the_bonded_atoms_when_clean_eV": 0.9, "largest_move_of_a_slab_atom_Å": 0.12, "wavenumbers_cm-1": "27i 33 44 51 68 81 108 129 146 162 177 202 210 254 281 291 334 335 409 628 720 886 2820 3223", "structure_Å": "Ta1 0.00 0.00 1.53; Cl2 -0.40 1.89 4.24; H3 -1.58 2.39 4.03; Cl4 1.84 -0.24 2.96; Cl5 -0.98 -2.28 1.95; Cl6 -2.38 0.65 1.78; N7 0.20 1.85 0.71; H8 0.99 2.29 1.22; Ta(s) 0.70 0.80 -1.23; Ta(s) -0.59 -1.83 -0.52; N(s) 1.16 -0.85 0.09; Ta(s) -2.79 0.73 -0.77; Ta(s) -0.58 3.43 -0.51"}}, "notes": ["HCl* has no energy, as it relaxed to Cl* + H*.", "In RPBE the top lies below the reactants or the products, so the barrier is only the rise to the higher of those."], "run_times": ["a search for a fragment's poses with the learned potential PET-MAD (104 atoms): 1,118 s on 16 vCPUs (AMD EPYC).", "a search for a step's saddles with the learned potential PET-MAD (104 atoms): 926 s on 16 vCPUs (AMD EPYC).", "rev-vdW-DF2 search for a saddle and its ends in our DFT code, with the learned potential PET-MAD choosing the steps (104 atoms): 2,887 s on 16 vCPUs (Intel Xeon).", "rev-vdW-DF2 relaxation of a slab in our DFT code (96 atoms): 72 s on 16 vCPUs (AMD EPYC).", "rev-vdW-DF2 single point on a slab in our DFT code, with a search for lower electronic states, 3 runs (96 to 104 atoms): 88 to 674 s each on 16 vCPUs (AMD EPYC, Intel Xeon).", "r²SCAN+rVV10 single point on a slab in our DFT code, with a search for lower electronic states, 2 runs (96 to 104 atoms): 280 to 345 s each on 16 vCPUs (AMD EPYC).", "optB88-vdW single point on a slab in our DFT code, with a search for lower electronic states, 2 runs (96 to 104 atoms): 127 to 206 s each on 16 vCPUs (Intel Xeon).", "RPBE single point on a slab in our DFT code, with a search for lower electronic states, 2 runs (96 to 104 atoms): 103 to 246 s each on 16 vCPUs (AMD EPYC, Intel Xeon).", "searches for saddles and their ends with a learned potential, and not DFT (104 atoms): 53 s on one shared H100.", "rev-vdW-DF2 force constants of an adsorbate by finite differences in our DFT code, 2 runs (104 atoms): 1,050 to 2,246 s each on 16 vCPUs (Intel Xeon)."]}